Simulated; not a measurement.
{"formula": "ZrTeSe4", "space_group": "P2/m", "property": "one free layer's structure and bands, and the energy to peel it off the crystal", "method": {"name": "r²SCAN+rVV10, with HSE06 for the gap that is marked so", "program": "dft", "known_error": "In our tests its exfoliation energies lay within the wide scatter of measurements for three crystals and 35% under the one measurement for a fourth, the gaps of 11 monolayers were on average a fifth narrower than tunnelling spectra give on a substrate (which itself narrows them), and the ionisation energies of three dichalcogenides were within 0.15 eV of the usual values on a substrate, so that with the narrow gaps their affinities came out 0.4 to 0.6 eV too large, while wide-gap BN's ionisation energy was 1.5 eV too small. Those tests were all without HSE06."}, "notes": ["X lies along the layer's a, and Y along its b.", "The layer's other figures leave out spin–orbit coupling.", "The shortest contact between the crystal's layers is Se–Se.", "The layer was relaxed with about 14 Å of vacuum between its images, keeping its symmetry, and wasn't tested for distortions or unstable vibrations. Its cell is converged to about 0.3% by its stress, with any steps made between relaxations in fixed cells.", "The space group and the ground state are the bulk crystal's, as are the sizes of the errors in the later notes, though their warnings about the method hold for the layer too.", "The remaining notes are on the crystal's structure and ground state.", "Without spin–orbit coupling, a narrow gap in r²SCAN+rVV10 of a compound of Sb, Te, Hg or Tl can be too wide as well as too narrow.", "With spin–orbit coupling a gap in r²SCAN+rVV10 is usually too narrow, so it needn't be nearer the real one than the gap without."], "caution": "Some of these results are doubtful; see the notes after them.", "values": {"exfoliation_energy_meV_per_Å2": 18.1, "exfoliation_energy_meV_per_atom": 79, "layer_band_gap_eV": 1.14, "layer_gap_is_direct": null, "layer_least_direct_gap_eV": 1.2, "layer_least_direct_gap_at": "Y", "layer_band_gap_hse06_eV": 1.43, "layer_band_gap_with_spin_orbit_eV": 1.07, "layer_ionisation_energy_eV": 5.86, "layer_electron_affinity_eV": 4.72, "layer_magnetic_order": "none", "layer_thickness_between_outermost_nuclei_Å": 3.19, "layer_strain_when_freed_percent": 0.0, "layer_spacing_in_the_crystal_Å": 6.15, "shortest_contact_between_layers_Å": 3.72}, "structure": {"free_layer": {"layer_group_in_its_standard_setting": "p2/m11", "cell": {"a": 3.86, "b": 6.817, "gamma": 90.0}, "columns": ["element", "x", "y", "height_Å"], "atoms": [["Zr", 0.0, 0.0, 0.0], ["Te", 0.5, 0.5, 0.0], ["Se", 0.0, 0.3211, -1.594], ["Se", 0.5, 0.8378, -1.547], ["Se", 0.5, 0.1622, 1.547], ["Se", 0.0, 0.6789, 1.594]], "relaxed_in": "r²SCAN+rVV10"}, "bulk_crystal": {"cell": {"a": 6.147, "b": 3.86, "c": 6.817, "beta": 90.52}, "sites": [["Zr", "1a", 0, 0, 0], ["Te", "1f", 0, 0.5, 0.5], ["Se", "2m", 0.259, 0, 0.3225], ["Se", "2n", 0.253, 0.5, 0.8403]], "relaxed_in": "r²SCAN+rVV10", "starting_structure": "a calculated one from the Alexandria database"}}, "ground_state": {"method": "r²SCAN+rVV10", "program": "dft", "energy_above_hull_meV_per_atom": 65, "magnetic_order": "none"}, "notes_on_the_results": {"notes": ["The layer's gap comes out indirect, with its valence top at Y and its conduction bottom at X, but by under 0.1 eV, too little for the method to settle.", "In HSE06, by the DFT code, at the same positions and without spin–orbit coupling, the layer's gap is 1.43 eV, direct or nearly so. The crystal's gap in HSE06 is 1.14 eV.", "In the DFT code's r²SCAN+rVV10, the layer's gap is 1.07 eV with spin–orbit coupling and 1.15 eV without."]}, "run_times": {"this_property": ["r²SCAN+rVV10 single point, 11 runs (6 atoms): from 8 s (24 k-points, cell with vacuum) to 20 s (240 k-points) on 4 vCPUs (AMD EPYC), summing to 2.5 min.", "r²SCAN+rVV10 single point (6 atoms, 240 k-points): 7 s on 16 vCPUs (AMD EPYC).", "r²SCAN+rVV10 relaxation in a fixed cell, 3 runs (6 atoms, 40 k-points, cell with vacuum): from 7 s (5 steps) to 12 s (4 steps) on 16 vCPUs (AMD EPYC), summing to 28 s.", "r²SCAN+rVV10 single point with band energies, 4 runs (6 atoms, 24 k-points, cell with vacuum): from 9 s (bands at 55 k-points) to 15 s (bands at 53 k-points) on 16 vCPUs (AMD EPYC), summing to 43 s.", "r²SCAN+rVV10 single point with band energies, 2 runs (6 atoms, 24 k-points, bands at 17 k-points, cell with vacuum): 11 to 13 s each on 4 vCPUs (AMD EPYC).", "HSE06 single point with band energies (6 atoms, 32 k-points, bands at 4 k-points, cell with vacuum): 17 s on 32 vCPUs (AMD EPYC).", "HSE06 single point with band energies (6 atoms, 96 k-points, bands at 4 k-points): 25 s on 16 vCPUs (AMD EPYC).", "r²SCAN+rVV10+SOC single point with band energies (6 atoms, 16 k-points, bands at 10 k-points, cell with vacuum): 15 s on 16 vCPUs (AMD EPYC).", "Together these used 52 vCPU-minutes."]}}